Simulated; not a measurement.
{"formula": "CuMg31O32", "space_group": "Pm-3m", "property": "refractive index and optical absorption", "method": {"name": "r²SCAN by independent particles, moved to HSE06's gap, without excitons, local fields, phonons or spin–orbit coupling", "program": "dft", "known_error": "We have no test on magnets, and in our tests on 54 other crystals with direct gaps over 1.2 eV, it missed the refractive index measured below the gap by 3% on average."}, "notes": ["But for a few atoms, the crystal's cell is nearly 32 copies of a smaller one. The smaller cell's bands and phonon branches are folded into this one's zone, so a gap may be direct, or a state or mode lie at Γ, only by that folding.", "The onsets share the error of HSE06's gap. In our tests on nine magnetic oxides of copper, HSE06's gap was always wider than the measured one, by 1.4 eV on average.", "The remaining notes are on the crystal's structure and ground state.", "r²SCAN can choose the wrong magnetic order, or give one to a crystal that really has none."], "caution": "Some of these results are doubtful; see the notes after them.", "structure": {"cell": {"a": 8.411}, "sites": [["Cu", "1a", 0, 0, 0], ["Mg", "1b", 0.5, 0.5, 0.5], ["Mg", "3c", 0, 0.5, 0.5], ["Mg", "3d", 0.5, 0, 0], ["Mg", "12i", 0, 0.2495, 0.2495], ["Mg", "12j", 0.5, 0.2499, 0.2499], ["O", "6e", 0.2522, 0, 0], ["O", "6f", 0.25, 0.5, 0.5], ["O", "8g", 0.2497, 0.2497, 0.2497], ["O", "12h", 0.2499, 0.5, 0]], "relaxed_in": "r²SCAN", "starting_structure": "a guess, made by putting other elements into another crystal's structure, and relaxing or resizing it with learned potentials"}, "values": {"refractive_index_at_long_wavelengths": 1.65, "electronic_permittivity": 2.71, "refractive_index_at_589_nm": 1.66, "abbe_number": 75, "onset_of_direct_absorption_at_1_per_μm_eV": 4.95, "onset_above_band_gap_eV": 1.6, "onset_of_direct_absorption_at_10_per_μm_eV": 8.42, "direct_absorption_at_589_nm_per_μm": 0, "efficiency_of_an_ideal_solar_cell_0.5_μm_thick_by_direct_absorption_percent": 0.1}, "ground_state": {"method": "r²SCAN", "program": "dft", "energy_above_hull_meV_per_atom": 9, "magnetic_order": "ferromagnetic", "kind_of_order_is_decided_in_this_method": false}, "notes_on_the_results": {"notes": ["Every transition is moved up by 2.58 eV, which makes the least direct gap 3.35 eV, as in HSE06. That is also its band gap.", "The transition across r²SCAN's least direct gap, at M, is forbidden or nearly so: its Kane energy 2|p|²/m is under 0.01 eV. No transition at that point up to 3.0 eV higher has a mean Kane energy of 1 eV.", "Direct absorption that is under 1 per μm, but can still matter in a thick piece, begins at the least direct gap of 3.35 eV.", "Up to 10 eV, the mean ε₂, smoothed, has a peak of 0.30 at 6.2 eV.", "The shift exceeds the gap that it corrects, so the strength of the absorption near the edge is uncertain. Where that absorption is strong, the index is uncertain too, even at long wavelengths. In a magnet one shift for all transitions is crude, and those within an ion's own shell, which colour many such crystals, are missing. Its magnetic order, with its orbitals, has less symmetry than the given structure, and so adds to any difference between polarisations. Domains, or warmth, would average that part out.", "The order of its spins splits polarisations that the given structure makes alike, so the spread of the onsets is unsure, and the birefringence may owe something to that order.", "The remaining notes are on the crystal's structure and ground state.", "The magnetic order is undecided, since the lowest states are too close to rank with confidence. The spins lie 8.4 Å or more apart and hardly couple, so they would be paramagnetic at all but the lowest temperatures.", "A distortion to a lower symmetry strains the crystal by up to 0.4% and shifts atoms by up to 0.08 Å, which is averaged out in the structure that is given.", "Without a U, the gap in r²SCAN of a compound with moments on an open d shell can be several times too narrow."]}, "run_times": {"this_property": ["HSE06 single point with band energies (64 atoms, 8 k-points, bands at 2 k-points, spin-polarised): 72 s on 32 vCPUs (AMD EPYC).", "r²SCAN single point with independent-particle optics, 2 runs (64 atoms, 5×5×5 k-mesh, spin-polarised): 2.3 min (1 k-point for the optics, 76 empty bands) and 54 min (149 empty bands) on 16 vCPUs (AMD EPYC).", "Together these used 16 vCPU-hours."]}}